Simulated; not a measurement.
{"formula": "C14H8CuN4S2", "space_group": "C2/c", "property": "refractive index and optical absorption", "method": {"name": "r²SCAN+rVV10 by independent particles, moved to HSE06's gap, without excitons, local fields, phonons or spin–orbit coupling", "program": "dft", "known_error": "We have no test on magnets, and in our tests on 54 other crystals with direct gaps over 1.2 eV, it missed the refractive index measured below the gap by 3% on average."}, "notes": ["The onsets share the error of HSE06's gap. In our tests on 44 magnetic insulators of 3d metals, HSE06 missed the measured gap, mostly an edge of absorption, by 0.7 eV on average, and was usually too wide.", "The remaining notes are on the crystal's structure and ground state.", "Without a U, the gap in r²SCAN+rVV10 of a compound with moments on an open d shell can be several times too narrow.", "r²SCAN+rVV10 can choose the wrong magnetic order, or give one to a crystal that really has none."], "caution": "Some of these results are doubtful; see the notes after them.", "values": {"refractive_index_at_long_wavelengths": 1.9, "electronic_permittivity": 3.61, "refractive_index_at_589_nm": 1.96, "refractive_index_at_589_nm_by_polarisation": {"at 54° from c": 1.6, "along b": 1.96, "at 31° from a": 2.26}, "birefringence_at_long_wavelengths": 0.59, "birefringence_at_589_nm": 0.655, "abbe_number": 19, "onset_of_direct_absorption_at_1_per_μm_eV": 3.01, "onset_above_band_gap_eV": 0.05, "onset_of_direct_absorption_at_10_per_μm_eV": 4.95, "direct_absorption_at_589_nm_per_μm": 0, "efficiency_of_an_ideal_solar_cell_0.5_μm_thick_by_direct_absorption_percent": 2.7}, "structure": {"cell": {"a": 13.814, "b": 10.087, "c": 10.305, "beta": 113.07}, "sites": [["Cu", "4e", 0, 0.1167, 0.25], ["C", "8f", 0.0363, 0.3698, 0.7206], ["C", "8f", 0.0375, 0.388, 0.2186], ["C", "8f", 0.0752, 0.4911, 0.6881], ["C", "8f", 0.1118, 0.0639, 0.6129], ["C", "8f", 0.1393, 0.2648, 0.1318], ["C", "8f", 0.1489, 0.5021, 0.1253], ["C", "8f", 0.1805, 0.38, 0.0974], ["N", "8f", 0.0705, 0.0141, 0.6808], ["N", "8f", 0.0693, 0.2685, 0.1904], ["H", "8f", 0.0653, 0.2771, 0.6966], ["H", "8f", 0.1629, 0.1672, 0.1113], ["H", "8f", 0.1796, 0.4071, 0.5995], ["H", "8f", 0.2382, 0.3726, 0.0506], ["S", "8f", 0.1714, 0.135, 0.524]], "relaxed_in": "r²SCAN+rVV10", "starting_structure": "a measured one from the Crystallography Open Database"}, "ground_state": {"method": "r²SCAN+rVV10", "program": "dft", "energy_above_hull_meV_per_atom": 228, "magnetic_order": "ferromagnetic", "kind_of_order_is_decided_in_this_method": false}, "notes_on_the_results": {"notes": ["Every transition is moved up by 1.78 eV, which makes the least direct gap 3.01 eV, as in HSE06. The band gap in HSE06 is 2.96 eV, and without a phonon or the flip of a spin nothing is absorbed between the two.", "The transition across r²SCAN+rVV10's least direct gap, at Γ, is weak: its Kane energy 2|p|²/m is 0.01 eV, as a mean over polarisations. That is summed over the 2 transitions within about 0.03 eV of the lowest. The first transition at that point whose mean Kane energy is 1 eV or more lies 2.09 eV higher.", "Some polarisation reaches 1 per μm at 3.01 eV, but from 3.20 to 3.41 eV none does, and only at 3.74 eV do they all. The first polarisation lies at 11° from c and the last along b, 90° apart. In between, the strongest absorption falls back to 0.00 per μm, at 3.28 eV.", "Up to 10 eV, the mean ε₂, smoothed by 0.1 eV, has peaks of 0.53 at 3.7 eV, 5.2 at 5.4 eV, 6.5 at 7.0 eV and 2.2 at 9.1 eV.", "Sunlight (AM1.5G) offers 2.1 mA/cm² above the band gap of 2.96 eV, of which a film 500 nm thick on a mirror, with no reflection at its front, absorbs 1.1 by direct transitions. With only the radiative loss of a perfect absorber with that gap, a film's efficiency would be 2.7%. That is as uncertain as the absorption near the edge.", "The shift exceeds the gap that it corrects, so the strength of the absorption near the edge is uncertain. Where that absorption is strong, the index is uncertain too, even at long wavelengths. In a magnet one shift for all transitions is crude, and those within an ion's own shell, which colour many such crystals, are missing. Local fields, which are strong in a molecule or a molecular ion, would lower the index most along its bonds, and can halve the birefringence.", "A weaker band lies below the main absorption, and the onset at 1 per μm may be either's.", "The remaining notes are on the crystal's structure and ground state.", "The magnetic order is undecided, since the lowest states are too close to rank with confidence.", "The gap depends on the order: in r²SCAN+rVV10 and on the same k-points, another state, with opposed spins and no net moment, has a gap that is 0.06 eV wider."]}, "run_times": {"this_property": ["HSE06 single point with band energies (58 atoms, 12 k-points, bands at 3 k-points, spin-polarised): 81 s on 32 vCPUs (Intel Xeon).", "r²SCAN+rVV10 single point with independent-particle optics (58 atoms, 60 k-points, 268 bands, k·p interpolation between the k-points, spin-polarised): 67 s on 16 vCPUs (AMD EPYC).", "r²SCAN+rVV10 single point with independent-particle optics (58 atoms, 60 k-points, 1 k-point for the optics, 71 empty bands, spin-polarised): 3.0 min on 16 vCPUs (Intel Xeon).", "Together these used 1.8 vCPU-hours."]}}